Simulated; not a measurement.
{"formula": "CrPd3", "space_group": "I4/mmm", "property": "Bader charges", "method": {"name": "r²SCAN, with Bader's analysis of the density", "program": "our DFT code", "known_error": "In our tests on over 100 crystals, our DFT code's and VASP's mean charges of an element differed by 0.01 e in the median, and by about 0.3 e at most, in perchlorates, where our DFT code's match a calculation with all the electrons."}, "notes": ["A Bader charge is not an oxidation state: in a salt it's usually smaller, and in an alloy it also counts how the atoms share the space.", "Our own script averages the atoms' charges, and gives any maximum of the density on a bond between two like atoms of a non-metal or metalloid to those atoms.", "Electrons between the atoms, as in an electride, count as an atom's unless the density has a maximum there.", "The remaining notes are on the crystal's structure and ground state.", "r²SCAN puts the magnetic metals Cr, Fe and Co too low in energy beside many of their compounds, so one that has been made can seem unstable, most of all where that element is among its competing phases.", "r²SCAN can give a metal moments that are too large, or that the real one lacks, and can choose the wrong order."], "values": {"mean_charges_e": {"Cr": 1.02, "Pd": -0.34}, "mean_basin_volumes_Å3": {"Cr": 10.7, "Pd": 16.1}}, "structure": {"cell": {"a": 3.887, "c": 15.626}, "sites": [["Cr", "4e", 0, 0, 0.1252], ["Pd", "4c", 0, 0.5, 0], ["Pd", "4d", 0, 0.5, 0.25], ["Pd", "4e", 0, 0, 0.3752]], "relaxed_in": "r²SCAN", "starting_structure": "a guess, made by putting other elements into another crystal's structure, and relaxing or resizing it with learned potentials"}, "ground_state": {"method": "r²SCAN", "program": "our DFT code", "energy_above_hull_meV_per_atom": 7, "magnetic_order": "antiferromagnetic"}, "notes_on_the_results": {"notes": ["The remaining notes are on the crystal's structure and ground state.", "The crystal lies 7 meV per atom above another structure of this formula, one from the Materials Project in space group Pm-3m."]}, "run_times": {"this_property": ["Our DFT code, r²SCAN single point with Bader charges (16 atoms, 400 k-points, spin-polarised): 41 s on 16 vCPUs (AMD EPYC)."]}}